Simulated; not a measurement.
{"formula": "Ce5Sn3", "space_group": "I4/mcm", "property": "Bader charges", "method": {"name": "r²SCAN, with Bader's analysis of the density", "program": "our DFT code", "known_error": "In our tests on over 100 crystals, our DFT code's and VASP's mean charges of an element differed by 0.01 e in the median, and by about 0.3 e at most, in perchlorates, where our DFT code's match a calculation with all the electrons."}, "notes": ["Sites are numbered by element in the order of the structure's list, and are given only where an element's atoms differ by 0.05 e or more.", "A Bader charge is not an oxidation state: in a salt it's usually smaller, and in an alloy it also counts how the atoms share the space.", "Our own script averages the atoms' charges, and gives any maximum of the density on a bond between two like atoms of a non-metal or metalloid to those atoms.", "Electrons between the atoms, as in an electride, count as an atom's unless the density has a maximum there.", "The values leave out spin–orbit coupling.", "The remaining notes are on the crystal's structure and ground state.", "r²SCAN leaves the 4f electron of trivalent Ce at the Fermi level, which can make an insulator a metal. A partly filled 4f shell has several states in r²SCAN, and a calculation can end in one that is up to 0.1 eV per atom above the lowest.", "r²SCAN can give a metal moments that are too large, or that the real one lacks, and can choose the wrong order."], "structure": {"cell": {"a": 12.676, "c": 6.228}, "sites": [["Ce", "4b", 0, 0.5, 0.25], ["Ce", "16k", 0.084, 0.2184, 0], ["Sn", "4a", 0, 0, 0.25], ["Sn", "8h", 0.1596, 0.6596, 0]], "relaxed_in": "r²SCAN", "starting_structure": "a measured one from the Crystallography Open Database"}, "values": {"mean_charges_e": {"Ce": 1.05, "Sn": -1.75}, "charges_of_unlike_sites_e": {"Ce1": 0.77, "Ce2": 1.12, "Sn1": -1.5, "Sn2": -1.88}, "mean_basin_volumes_Å3": {"Ce": 26.4, "Sn": 39.3}}, "ground_state": {"method": "r²SCAN", "program": "our DFT code", "energy_above_hull_meV_per_atom": 0, "magnetic_order": "ferromagnetic"}, "run_times": {"this_property": ["Our DFT code, r²SCAN single point with Bader charges (16 atoms, 192 k-points, spin-polarised): 4.2 min on 16 vCPUs (AMD EPYC)."]}}